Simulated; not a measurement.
{"formula": "Pb2CeMnO6", "space_group": "C2/m", "property": "band gap", "method": {"name": "HSE06, without phonons or spin–orbit coupling, but for the values that name the coupling", "program": "dft", "known_error": "In our tests on 44 magnetic insulators of 3d metals, HSE06 missed the measured gap, mostly an edge of absorption, by 0.7 eV on average, and was usually too wide."}, "notes": ["Whether the gap is direct is judged in the zone of the magnetic cell, which is twice as large as the crystal's primitive cell and folds its bands.", "Excitations within a partly filled d shell can absorb light far below this gap.", "That is with the moments along c, and is only an estimate, since a magnet's band edges may be other states in the two methods.", "The remaining notes are on the crystal's structure and ground state.", "r²SCAN+U can choose the wrong magnetic order, or give one to a crystal that really has none."], "values": {"band_gap_eV": 2.58, "gap_type": "direct", "least_direct_gap_eV": 2.58, "band_gap_with_spin_orbit_eV": 2.49, "sizes_of_the_largest_moments_within_atomic_spheres_μB": {"Mn": 2.64}}, "structure": {"cell": {"a": 9.741, "b": 5.729, "c": 5.949, "beta": 124.26}, "sites": [["Pb", "4i", 0.2396, 0, 0.7086], ["Ce", "2a", 0, 0, 0], ["Mn", "2d", 0, 0.5, 0.5], ["O", "4i", 0.2689, 0, 0.2145], ["O", "8j", 0.0435, 0.264, 0.3189]], "relaxed_in": "r²SCAN+U (U = 1 eV on Ce and 1.7 eV on Mn)", "starting_structure": "a calculated one from the Alexandria database"}, "ground_state": {"method": "r²SCAN+U", "program": "dft", "energy_above_hull_meV_per_atom": 119, "band_gap_eV": 1.61, "band_gap_with_spin_orbit_eV": 1.51, "magnetic_order": "antiferromagnetic"}, "notes_on_the_results": {"notes": ["The gap with spin–orbit coupling is HSE06's, less the 0.09 eV that the coupling takes from the gap in r²SCAN+U on this structure."]}, "run_times": {"this_property": ["HSE06 single point with band energies (20 atoms, 30 k-points, bands at 5 k-points, spin-polarised): 4.5 min on 16 vCPUs (AMD EPYC)."]}}